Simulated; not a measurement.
{"formula": "CsTlPaCl6", "space_group": "P-31c", "property": "refractive index and optical absorption", "method": {"name": "r²SCAN+rVV10 by independent particles, moved to HSE06's gap, without excitons, local fields, phonons or spin–orbit coupling", "program": "dft", "known_error": "We have no test on magnets, and in our tests on 54 other crystals with direct gaps over 1.2 eV, it missed the refractive index measured below the gap by 3% on average."}, "notes": ["Spin–orbit coupling, which is left out, splits a partly filled f shell, and may change the gap and this spectrum markedly.", "The onsets share the error of HSE06's gap. We have no test on such magnets, and in our tests on four magnetic dioxides of actinides HSE06 missed the measured gap by 0.3 eV on average.", "The remaining notes are on the crystal's structure and ground state.", "Few compounds of Pa have been made, so a missing competing phase is likelier than usual.", "A partly filled 5f shell has several states in r²SCAN, and a calculation can end in one that is up to 0.1 eV per atom above the lowest, with another gap and another ranking of the magnetic orders.", "r²SCAN puts the filled 5f levels of protactinium too high and the empty ones too low, so the real gap may be much wider than r²SCAN's, as it was by 1.5 to 2 eV in our tests of three dioxides.", "With spin–orbit coupling a gap in r²SCAN+rVV10 is usually too narrow, so it needn't be nearer the real one than the gap without.", "r²SCAN+rVV10 can choose the wrong magnetic order, or give one to a crystal that really has none."], "caution": "Some of these results are doubtful; see the notes after them.", "values": {"refractive_index_at_long_wavelengths": 1.71, "electronic_permittivity": 2.94, "refractive_index_at_589_nm": 1.74, "refractive_index_at_589_nm_by_polarisation": {"across c": 1.76, "along c": 1.71}, "birefringence_at_long_wavelengths": 0.044, "birefringence_at_589_nm": 0.047, "abbe_number": 37, "onset_of_direct_absorption_at_1_per_μm_eV": 4.34, "onset_above_band_gap_eV": 1.35, "onset_of_direct_absorption_at_10_per_μm_eV": 6.0, "direct_absorption_at_589_nm_per_μm": 0, "efficiency_of_an_ideal_solar_cell_0.5_μm_thick_by_direct_absorption_percent": 0.3}, "structure": {"cell": {"a": 8.278, "c": 10.547}, "sites": [["Cs", "2c", "1/3", "2/3", 0.25], ["Tl", "2b", 0, 0, 0], ["Pa", "2d", "2/3", "1/3", 0.25], ["Cl", "12i", 0.0774, 0.3935, 0.6091]], "relaxed_in": "r²SCAN+rVV10", "starting_structure": "a calculated one from the Alexandria database"}, "ground_state": {"method": "r²SCAN+rVV10", "program": "dft", "energy_above_hull_meV_per_atom": 58, "magnetic_order": "ferromagnetic", "kind_of_order_is_decided_in_this_method": false}, "notes_on_the_results": {"notes": ["Every transition is moved up by 1.75 eV, which makes the least direct gap 2.99 eV, as in HSE06. That is also its band gap.", "The transition across r²SCAN+rVV10's least direct gap, at M, is forbidden or nearly so: its Kane energy 2|p|²/m is under 0.01 eV. No transition at that point up to 3.0 eV higher has a mean Kane energy of 1 eV.", "Direct absorption that is under 1 per μm, but can still matter in a thick piece, begins at the least direct gap of 2.99 eV.", "The polarisations' onsets lie close together: their spread, from where one reaches 1 per μm to where all do, is 0.04 eV.", "Up to 10 eV, the mean ε₂, smoothed by 0.1 eV, has peaks of 0.22 at 4.6 eV and 5.0 at 8.4 eV.", "Sunlight (AM1.5G) offers 1.9 mA/cm² above the band gap of 2.99 eV, of which a film 500 nm thick on a mirror, with no reflection at its front, absorbs 0.1. With only the radiative loss of a perfect absorber with that gap, a film's efficiency would be 0.3%. That is as uncertain as the absorption near the edge.", "The shift exceeds the gap that it corrects, so the strength of the absorption near the edge is uncertain. Where that absorption is strong, the index is uncertain too, even at long wavelengths. In a magnet one shift for all transitions is crude, and those within an ion's own shell, which colour many such crystals, are missing. With Tl and Pa, spin–orbit coupling could lower the edge by anything from almost nothing to about 1.2 eV, and no value from this spectrum is corrected for that. If p, d or f levels of Tl and Pa form a band edge, spin–orbit coupling mixes them, which can brighten a weak or forbidden transition, though not one that parity forbids. r²SCAN+rVV10 misplaces the f levels of Pa, so the transitions from or to them are unreliable.", "The remaining notes are on the crystal's structure and ground state.", "The ground state's moments on protactinium are the spins alone, without the orbital moments that spin–orbit coupling brings. The real moments on protactinium, and their order, may be quite different, or they may vanish.", "The magnetic order is undecided, since the lowest states are too close to rank with confidence. The spins lie 7.1 Å or more apart and hardly couple, so they would be paramagnetic at all but the lowest temperatures.", "The gap depends on the order: in r²SCAN+rVV10 and on the same k-points, another state, with opposed spins and no net moment, has a gap that is 0.05 eV wider."]}, "run_times": {"this_property": ["HSE06 single point with band energies (18 atoms, 18 k-points, bands at 4 k-points, spin-polarised): 6.0 min on 16 vCPUs (Intel Xeon).", "HSE06 single point with band energies (18 atoms, 18 k-points, bands at 4 k-points, spin-polarised): 7.3 min on 32 vCPUs (Intel Xeon).", "PBEsol+U single point, 2 runs (18 atoms, 2×2×2 k-mesh, spin-polarised): 20 to 24 s each on 4 vCPUs (Intel Xeon).", "PBEsol+U search for the lowest filling of the orbitals (18 atoms, 2×2×2 k-mesh, spin-polarised, light settings): 17 s on 4 vCPUs (Intel Xeon).", "r²SCAN+rVV10 single point with independent-particle optics, 2 runs (18 atoms, 81 k-points, spin-polarised): 71 s (1 k-point for the optics, 55 empty bands) and 13 min (131 empty bands, k·p interpolation between the k-points) on 16 vCPUs (Intel Xeon).", "Together these used 9.3 vCPU-hours."]}}